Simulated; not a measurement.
{"formula": "TlLaBr4", "space_group": "C2/c", "property": "band gap", "method": {"name": "HSE06, without phonons or spin–orbit coupling, but for the values that name the coupling", "program": "dft"}, "notes": ["HSE06's band edges were sought on its k-mesh, at points where the ground state's bands lie at or near their edges, and where its own levels pointed to a narrower gap. So a place that symmetry doesn't fix is usually taken from those bands, and is only rough.", "The change that spin–orbit coupling makes to the gap is from HSE06 made self-consistent with it.", "In our tests on five halides of Tl or Pb, HSE06's gap with the coupling was 0.4 to 1.0 eV narrower than the measured one.", "Coordinates of k are in the reciprocal axes of the conventional cell."], "structure": {"cell": {"a": 7.986, "b": 18.989, "c": 6.878, "beta": 113.22}, "sites": [["Tl", "4e", 0, 0.1891, 0.25], ["La", "4e", 0, 0.4259, 0.25], ["Br", "8f", 0.2248, 0.4524, 0.7], ["Br", "8f", 0.2483, 0.32, 0.2276]], "relaxed_in": "r²SCAN+rVV10", "starting_structure": "a calculated one from the Alexandria database"}, "values": {"band_gap_eV": 4.66, "gap_type": "indirect", "valence_top_at": "near k = (0.51, 1, −0.25)", "conduction_bottom_at": "zone-boundary point k = (0.5, 0.5, −0.5)", "least_direct_gap_eV": 4.72, "least_direct_gap_at": "zone-boundary point k = (0.5, 0.5, −0.5)", "band_gap_with_spin_orbit_eV": 4.59, "least_direct_gap_with_spin_orbit_eV": 4.64}, "ground_state": {"method": "r²SCAN+rVV10", "program": "dft", "energy_above_hull_meV_per_atom": 123, "band_gap_eV": 3.81, "band_gap_with_spin_orbit_eV": 3.75, "magnetic_order": "none"}, "notes_on_the_results": {"on_the_method": {"known_error": "In our tests on ten ionic halides to which it gave 4 to 6 eV, HSE06 was 1.1 to 2.6 eV narrower than the measured band gap."}}, "run_times": {"this_property": ["HSE06 single point with band energies, 2 runs (12 atoms, 12 k-points): 15 s (bands at 3 k-points) and 22 s (bands at 7 k-points) on 16 vCPUs (Intel Xeon).", "HSE06+SOC single point with band energies (12 atoms, 12 k-points, bands at 3 k-points): 3.2 min on 16 vCPUs (Intel Xeon).", "Together these used 62 vCPU-minutes."]}}